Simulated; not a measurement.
{"formula": "CoTe6O13", "space_group": "P-1", "property": "lattice thermal conductivity", "of": {"temperature_K": 300}, "method": {"name": "the phonons' Boltzmann equation with three-phonon, four-phonon and isotope scattering but none by spins, and wave-like tunnelling between branches, on forces from r²SCAN+U", "program": "The DFT code, phono3py 4.13 and FourPhonon 1.3, with our own scripts for the force constants", "known_error": "In our test of r²SCAN near 300 K on 44 crystals that are bonded in three dimensions, it lay typically 13% above single crystals' measured values and 50% above polycrystals', and one in ten was off by a factor of 2. None of those was a metal or a magnet, or held hydrogen."}, "notes": ["Those differ slightly, which adds to the error of any difference between the runs, and can by itself fail a check.", "The conductivity is a mean over directions, for the perfect lattice as it is at 0 K, whether or not that survives to this temperature.", "The force constants were fitted to the forces in 138 randomly displaced supercells, with Born charges found by perturbation theory with PBEsol+U, on the crystal as relaxed in that, with a U of 3.32 eV on Co.", "The forces are those of the antiferromagnetic state that was calculated, at 0 K. Heat that the spins carry is left out, and so is their scattering of phonons. That scattering would lower the lattice's part, above all where the spins are disordered. In our test at 300 K, MnF₂, MnO and MnTe, and NiO and Fe₂O₃ with a U, came out at 0.7 to 1.4 times their measured conductivities, but Cr₂O₃ at 3.4 times.", "The strongest bonds set the cubic forces' share, which says little of a loosely held atom.", "The carriers' medians are weighted by the heat that each mode carries, and that of the free path needn't be the product of the other two. These medians follow whichever modes still carry the heat, so more scattering can raise them.", "Branches are counted from the lowest at each wavevector.", "The phonons' mesh has 125 wavevectors, and a listed mode's share of the heat is that of all its equivalent wavevectors together. The modes nearest Γ also stand for the longer waves that the mesh misses, so their shares, and those of the lowest frequencies, depend on the mesh.", "Tunnelling between branches is in the conductivity, and is left out of the shares of the heat and of the medians.", "An element's sites are numbered in the order in which the structure lists them.", "The heat capacity and the diffusivity too are the vibrations' alone.", "Wavevectors q are in the reciprocal axes of the conventional cell.", "The values leave out spin–orbit coupling.", "The remaining notes are on the crystal's structure and ground state.", "The crystal's structure is within 0.1 Å of space group R-3.", "In our tests on oxides, the gap in r²SCAN with a U missed measured ones by 0.5 eV on average, and was about as often too wide as too narrow.", "r²SCAN+U can choose the wrong magnetic order, or give one to a crystal that really has none.", "With a U, an order of the d orbitals can distort a crystal far more than it really does."], "structure": {"cell": {"a": 8.655, "b": 8.704, "c": 8.712, "alpha": 71.67, "beta": 71.95, "gamma": 71.95}, "sites": [["Co", "2i", 0.2429, 0.2452, 0.2425], ["Te", "2i", 0.03, 0.9204, 0.3236], ["Te", "2i", 0.0779, 0.6768, 0.9721], ["Te", "2i", 0.1683, 0.4857, 0.5584], ["Te", "2i", 0.3252, 0.0276, 0.9213], ["Te", "2i", 0.4383, 0.836, 0.5118], ["Te", "2i", 0.4873, 0.5578, 0.1672], ["O", "2i", 0.0468, 0.3805, 0.1331], ["O", "2i", 0.1031, 0.422, 0.3972], ["O", "2i", 0.1117, 0.8754, 0.8018], ["O", "2i", 0.1257, 0.1981, 0.8873], ["O", "2i", 0.1372, 0.0432, 0.3803], ["O", "2i", 0.1975, 0.6992, 0.4466], ["O", "2i", 0.1985, 0.8859, 0.1252], ["O", "2i", 0.2988, 0.5544, 0.804], ["O", "2i", 0.3821, 0.1329, 0.0449], ["O", "2i", 0.3973, 0.1033, 0.4216], ["O", "2i", 0.4134, 0.4118, 0.4122], ["O", "2i", 0.4209, 0.3969, 0.1033], ["O", "2i", 0.448, 0.195, 0.6997]], "relaxed_in": "r²SCAN+U (U = 2.3 eV on Co)", "starting_structure": "a measured one from the Crystallography Open Database"}, "values": {"conductivity_W_per_m_K": 1.6, "conductivity_by_axis_W_per_m_K": {"a": 1.6, "b": 1.6, "c": 1.5}, "principal_conductivities_W_per_m_K": [1.4, 1.6, 1.7], "isotopically_pure_conductivity_W_per_m_K": 1.6, "conductivity_in_100_nm_grains_W_per_m_K": 1.3, "conductivity_by_axis_within_one_100_nm_grain_W_per_m_K": {"a": 1.3, "b": 1.3, "c": 1.2}, "frequency_below_which_heat_is_carried_in_100_nm_grains_cm-1": {"50%": 37, "90%": 203}, "percent_of_heat_by_the_lowest_three_branches_in_100_nm_grains": 70, "lattice_thermal_diffusivity_mm2_per_s": 0.68, "isochoric_heat_capacity_MJ_per_m3_K": 2.29, "heat_carriers": {"median_free_path_nm": 26, "median_speed_km_per_s": 2.2, "median_lifetime_ps": 11, "percent_of_heat_capacity_that_carries_half_the_heat": 0.35}, "frequency_below_which_heat_is_carried_cm-1": {"50%": 35, "90%": 145}, "percent_of_heat_by_frequency_cm-1": {"0 to 50": 77, "50 to 100": 10, "100 to 150": 3, "150 to 200": 2, "200 to 250": 1, "250 to 300": 1, "300 to 350": 2, "over 350": 3}, "percent_of_heat_by_branch": {"1": 22, "2": 32, "3": 23, "4": 1, "5": 2, "6": 1, "7 to 120": 18}, "modes_that_carry_the_most_heat": [{"branch": 3, "at": "q = (1/5, 1/5, 1/5)", "equivalent_wavevectors": 2, "frequency_cm-1": 43, "speed_km_per_s": 3.8, "lifetime_ps": 13, "percent_of_heat": 3.6}, {"branch": 3, "at": "q = (0, 1/5, 0)", "equivalent_wavevectors": 2, "frequency_cm-1": 32, "speed_km_per_s": 3.5, "lifetime_ps": 15, "percent_of_heat": 3.6}, {"branch": 2, "at": "q = (1/5, 0, 0)", "equivalent_wavevectors": 2, "frequency_cm-1": 21, "speed_km_per_s": 2.5, "lifetime_ps": 29, "percent_of_heat": 3.4}, {"branch": 2, "at": "q = (0, 1/5, 0)", "equivalent_wavevectors": 2, "frequency_cm-1": 20, "speed_km_per_s": 2.5, "lifetime_ps": 28, "percent_of_heat": 3.3}, {"branch": 3, "at": "q = (1/5, 0, 0)", "equivalent_wavevectors": 2, "frequency_cm-1": 32, "speed_km_per_s": 3.4, "lifetime_ps": 14, "percent_of_heat": 3.1}, {"branch": 3, "at": "q = (0, 0, 1/5)", "equivalent_wavevectors": 2, "frequency_cm-1": 31, "speed_km_per_s": 3.4, "lifetime_ps": 14, "percent_of_heat": 3.0}, {"branch": 2, "at": "q = (0, 0, 1/5)", "equivalent_wavevectors": 2, "frequency_cm-1": 20, "speed_km_per_s": 2.4, "lifetime_ps": 25, "percent_of_heat": 2.8}, {"branch": 1, "at": "q = (1/5, 0, 0)", "equivalent_wavevectors": 2, "frequency_cm-1": 18, "speed_km_per_s": 2.3, "lifetime_ps": 24, "percent_of_heat": 2.5}], "heat_capacity_weighted_anharmonic_linewidth_percent_of_frequency": 3.7, "cubic_forces_at_classical_thermal_displacements_percent_of_harmonic": 15, "four_phonon_percent_of_heat_carrying_phonons_scattering": 9, "tunnelling_percent_of_conductivity": 31}, "ground_state": {"method": "r²SCAN+U", "program": "dft", "energy_above_hull_meV_per_atom": 6, "magnetic_order": "antiferromagnetic"}, "notes_on_the_results": {"notes": ["The direction of the lowest principal value lies 34° from c.", "The conductivity would be 7% higher without four-phonon scattering, and unchanged in the relaxation-time approximation.", "Our own correction for the longest sound waves, which phono3py's mesh samples poorly, gives 16% of the conductivity.", "The grains' walls are taken to scatter every phonon. The conductivity in grains includes 0.49 W/(m K) of tunnelling, which was calculated again with the walls' scattering added to the modes' widths. The values by axis within one grain include tunnelling.", "Tunnelling isn't calculated again for the mean values without four-phonon scattering and with one isotope of each element, but is held at 0.48 W/(m K).", "By the fitted force constants, the lowest optical mode at Γ is 52 cm⁻¹, with 86% of its kinetic energy on Te (20% on Te3 and 18% on Te5) and 14% on O; and the lowest mode of the waves that double the cell, at q = (1/2, 1/2, 1/2), is 38 cm⁻¹, with 84% of its kinetic energy on Te (19% on Te5 and 19% on Te3) and 15% on O. Under 40 cm⁻¹ the fit can be off by tens of cm⁻¹, and can hide a weak instability. A mode can be low because its atoms are heavy, so these shares needn't show which atom is held most loosely.", "A separate calculation of its harmonic spectrum, by frozen waves, found no imaginary mode at its own wavevectors.", "The remaining notes are on the crystal's structure and ground state.", "The crystal's relaxation began in space group R-3 with 40 atoms in the primitive cell, and didn't keep that symmetry."]}, "run_times": {"this_property": ["Drawing of randomly displaced supercells: 9 s on 4 vCPUs (AMD EPYC).", "r²SCAN+U single point, 74 runs (spin-polarised): from 69 s (120 atoms, 2 k-points) to 45 min (200 atoms, 4 k-points) on 16 vCPUs, summing to 9.9 h.", "r²SCAN+U single point, 37 runs (spin-polarised): from 6 s (120 atoms, 4 k-points) to 34 s (200 atoms, 4 k-points) on one H100 GPU, summing to 9.5 min.", "r²SCAN+U single point, 2 runs (spin-polarised): 1.9 min (120 atoms, 2 k-points) and 8.9 min (200 atoms, 4 k-points) on 32 vCPUs (AMD EPYC).", "r²SCAN+U single point, 9 runs (120 atoms, 2 k-points, spin-polarised): 4.2 to 47 min each on 4 vCPUs, summing to 2.1 h.", "r²SCAN+U single point, with its SCF unconverged, 11 runs (spin-polarised): from 15 min (120 atoms, 4 k-points) to 64 min (200 atoms, 2 k-points) on 16 vCPUs, summing to 6.8 h.", "r²SCAN+U single point, with its SCF unconverged, 5 runs (200 atoms, 4 k-points, spin-polarised): 27 to 88 min each on 32 vCPUs, summing to 4.5 h.", "r²SCAN+U single point, 17 runs (spin-polarised): from 99 s (200 atoms, 1 k-point) to 36 min (200 atoms, 4 k-points) on one H100 GPU, summing to 2.0 h.", "r²SCAN+U single point, 5 runs (spin-polarised): from 63 min (160 atoms, 4 k-points) to 4.9 h (200 atoms, 4 k-points) on 32 vCPUs, summing to 11 h.", "r²SCAN+U single point, out of memory (200 atoms, 4 k-points, spin-polarised): 9 s on 32 vCPUs (AMD EPYC).", "r²SCAN+U single point, out of memory (200 atoms, 4 k-points, spin-polarised): 23 s on 16 vCPUs (AMD EPYC).", "PBEsol+U single point, 2 runs (40 atoms, 3×3×3 k-mesh, spin-polarised): 31 to 60 s each on 16 vCPUs (AMD EPYC).", "PBEsol+U search for the lowest filling of the orbitals (40 atoms, 8 k-points, spin-polarised, light settings): 12 s on one H100 GPU.", "PBEsol+U relaxation (40 atoms, 3×3×3 k-mesh, spin-polarised, 10 steps): 9.0 min on 4 vCPUs (Intel Xeon 6975P-C).", "PBEsol+U relaxation (40 atoms, 80 k-points, spin-polarised, 2 steps): 7 s on one H100 GPU.", "PBEsol+U single point with band energies (40 atoms, 80 k-points, bands at 53 k-points, spin-polarised): 8 s on one H100 GPU.", "PBEsol+U single point with band energies, 3 runs (40 atoms, 80 k-points, spin-polarised): from 2.7 min (bands at 30 k-points) to 3.7 min (bands at 15 k-points) on 16 vCPUs (Intel Xeon), summing to 9.8 min.", "PBEsol+U DFPT permittivity and Born charges with their ground state (40 atoms, 36 k-points, 4×4×4 k-mesh for the field's response in a reduced basis, spin-polarised): 9.9 min on one H100 GPU.", "phono3py and FourPhonon, phonon Boltzmann transport with three-phonon scattering and randomly sampled four-phonon processes, after a fit of force constants to given forces (40 atoms, 125 three-phonon q-points): 58 min on 16 vCPUs (Intel Xeon).", "Together these used 797 vCPU-hours and 2.4 h of an H100."]}}